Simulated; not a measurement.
{"material": "amorphous SiO₂/largely crystalline HfO₂ with an oxide layer of Mg, at 3.6×10¹⁴ cations/cm²", "family": "thinner and thicker dipole layers between amorphous silica and largely crystalline hafnia", "design": {"dopant": "Mg", "codopant": null, "share": 50, "cations": 4}, "added_cations_1e14_per_cm2": {"Mg": 3.63}, "method": "Learned potentials made this structure. NEP89 quenched the two films, and PET-MAD relaxed them, and then, with every mass set to 25 u, melted the middle of the stack at 5000 K, held it at 3200 K for 4.5 ps, cooled it to 1400 K in 9 ps and then to 100 K, and relaxed it. r²SCAN at 500 eV (PAW, Γ point, dipole correction) then relaxed it for up to 12 steps, towards 0.12 eV/Å. Atoms tagged 0 stayed where the potentials put them, and those tagged 2 moved as one body. The undoped stacks' and crystalline oxides' values were calculated beforehand in the DFT code, with the same PAW files. A threshold shift is the vacuum step of a blank, which is the same stack with a layer of HfO₂, less this stack's. The blank's layer has as many cations as this one. What HSE06 adds to the blank is taken from a blank with eight. No cell was tested for whether bonds still join the silica to the hafnia.", "check_against_measurements": "At this dose the method failed its check. With La, Al and Y, mean shifts from the blank were 0.165 V off, where predicting no shift gives 0.166, though the three came out in the measured order. From the stack with no layer, which wasn't the check's zero, they were 0.05 V off. The measured values were interpolated or scaled from other doses, and the other elements and quantities are unchecked at this one. Measured with Mg alone, in other stacks: −0.2 V (Ritzenthaler et al., ICICDT 2015) and −0.5 V (Sato et al., VLSI Symposium 2008), both at unknown doses.", "limits": "There is no silicon channel, gate metal or fixed charge, and the layer was put at the interface by hand. The potentials have no explicit long-range electrostatics. PET-MAD's energies favour large dipoles more than r²SCAN's do, so it probably exaggerates differences between layers. The slab's free faces can set its gap. The melt's height is fixed by an assumed volume for each oxide, which the added thickness mostly repeats.", "note": "This is one small glass. Its step scatters from glass to glass by 0.6 to 1.2 V, depending on the layer, so only the mean of many is a prediction. A state's shares are as the DFT code divides it among the atoms, and another division would give other shares.", "zero_of_the_shifts": "The blank only adds HfO₂ to HfO₂, which should shift nothing, yet its vacuum step lies 0.21 ± 0.05 V from that of the stack with no layer, for an unknown cause. So the zero of these shifts is unsure by about that much, and those from the blank were mostly more negative than the measured ones.", "threshold_shift_of_all_cells_V": {"mean": -0.235, "standard_error": 0.078, "cells": 127, "mean_from_the_stack_with_no_layer": -0.021}, "r2SCAN": {"vacuum_step_hafnia_less_silica_eV": -0.824, "slab_gap_eV": 4.263, "highest_filled_state_shares": {"O": 0.93, "Si": 0.01, "Hf": 0.05, "Mg": 0.01}, "lowest_empty_state_shares": {"O": 0.4, "Si": 0.0, "Hf": 0.6, "Mg": 0.0}, "threshold_shift_V": -0.605, "largest_force_left_eV_per_angstrom": 0.117, "dopants": {"Mg": {"effective_coordination_number": 4.44, "oxygen_bond_angstrom": 2.06, "share_of_its_oxygens_on_Si": 0.5, "share_of_its_oxygens_on_Hf": 0.62}}, "Si_O_Si_bridges": 42, "oxygens_on_one_Si": 11, "O_O_bonds": 0}, "structure_from_the_learned_potentials": {"cell_angstrom": [10.5, 10.5, 27.0], "elements": "O O O O O Si Si O O O O O O O Si O O Si O O O Si Si Si Si O O Si O O O Si O Si O O O O O O O Si O O O Si O Si O O Si Si O O Si O Si O O Si Si O O O Si O Si O O Si O Si O O O O Hf Hf O Hf Hf O O O O O O O O Hf O O Hf Hf O Hf O Hf Hf O O O Hf O Hf Hf O Hf O Hf O O O O Hf O Hf Hf O Hf O Hf O Hf O O O O O O O O O O O O O O O Hf Hf Hf O O O Mg O Mg Mg O O Mg", "tags": "00010000110000011110000101110100111110010010011010111110110100111001111021121221221111122221212221111121122211212212122211121112221211222121211211111111", "positions_angstrom": [[8.595, 2.858, 5.082], [7.49, 2.323, 7.392], [4.572, 2.184, 7.676], [5.605, 8.147, 12.102], [8.938, 7.068, 8.333], [7.246, 3.088, 5.983], [4.482, 1.883, 6.087], [7.182, 4.684, 6.265], [7.838, 3.595, 12.048], [3.325, 0.928, 9.484], [0.291, 10.341, 7.746], [3.583, 8.041, 5.63], [9.866, 8.601, 6.04], [5.073, 6.066, 6.194], [10.054, 2.414, 5.684], [10.112, 4.667, 11.342], [1.983, 5.399, 11.87], [4.5, 1.962, 9.233], [4.079, 3.806, 12.212], [5.875, 2.416, 5.403], [7.478, 7.368, 6.232], [3.532, 6.531, 6.234], [8.811, 2.454, 8.314], [6.131, 9.046, 10.866], [6.568, 6.095, 6.768], [8.659, 3.632, 9.401], [2.599, 9.165, 10.51], [3.419, 4.882, 11.266], [2.935, 6.519, 7.754], [3.278, 4.411, 9.698], [10.207, 0.818, 5.346], [3.209, 9.513, 6.217], [4.298, 6.24, 11.135], [10.134, 8.873, 11.632], [0.887, 9.596, 12.338], [2.145, 1.025, 16.341], [8.973, 1.135, 9.229], [2.65, 5.409, 5.42], [6.499, 6.269, 8.389], [5.629, 2.319, 10.198], [4.184, 0.282, 5.842], [2.167, 3.931, 5.961], [1.1, 5.909, 9.499], [8.343, 9.506, 7.859], [10.048, 2.59, 7.294], [7.671, 6.831, 9.367], [3.316, 0.288, 12.651], [9.527, 10.202, 8.756], [7.927, 5.809, 10.558], [0.786, 3.398, 5.258], [4.402, 7.144, 12.467], [2.501, 9.54, 12.148], [9.92, 9.406, 10.101], [5.056, 9.495, 9.726], [0.644, 5.87, 11.078], [2.064, 4.099, 7.596], [3.496, 9.786, 9.348], [3.091, 8.088, 12.788], [1.741, 9.798, 5.622], [8.593, 4.364, 10.867], [8.673, 8.107, 7.064], [3.147, 9.31, 7.82], [10.488, 7.273, 11.524], [6.739, 10.358, 11.629], [7.676, 10.209, 13.087], [3.262, 2.797, 5.556], [2.335, 5.307, 8.666], [7.255, 8.222, 10.065], [2.769, 2.91, 14.764], [1.406, 6.196, 17.288], [8.846, 9.175, 12.574], [0.245, 10.005, 6.156], [3.98, 2.726, 21.852], [2.505, 2.733, 17.999], [2.473, 9.628, 17.912], [1.539, 2.726, 21.912], [8.908, 0.936, 17.731], [2.688, 4.475, 21.486], [9.188, 7.975, 19.898], [4.258, 4.026, 14.214], [0.1, 6.224, 20.388], [9.229, 9.73, 21.848], [5.114, 6.27, 18.251], [1.738, 4.753, 16.623], [10.263, 9.748, 18.292], [5.943, 2.982, 14.419], [5.017, 2.741, 18.169], [9.228, 2.729, 21.85], [6.787, 2.727, 21.905], [2.687, 0.975, 21.486], [6.468, 0.977, 20.087], [7.284, 7.88, 16.265], [7.934, 4.476, 21.479], [3.682, 8.033, 17.856], [1.539, 9.723, 21.911], [0.102, 2.727, 20.382], [9.191, 0.983, 19.894], [1.004, 2.708, 16.442], [3.581, 0.906, 17.78], [5.032, 9.701, 18.188], [2.241, 9.53, 14.883], [10.348, 2.781, 18.189], [2.687, 7.974, 21.488], [7.264, 4.442, 16.152], [3.556, 4.402, 17.875], [5.35, 6.227, 20.378], [6.464, 4.477, 20.088], [7.935, 7.976, 21.48], [9.994, 8.371, 16.111], [6.216, 2.625, 16.502], [3.94, 0.977, 19.9], [1.999, 7.438, 16.419], [6.788, 6.228, 21.903], [3.981, 9.729, 21.857], [8.888, 8.043, 17.661], [3.939, 7.981, 19.901], [0.975, 9.7, 16.393], [7.937, 0.977, 21.477], [1.216, 0.976, 20.096], [0.103, 9.724, 20.381], [10.455, 6.241, 18.012], [8.885, 4.306, 17.566], [10.231, 0.928, 16.221], [5.35, 2.727, 20.379], [4.67, 4.674, 16.192], [9.737, 3.656, 15.786], [7.912, 6.129, 17.913], [1.214, 4.478, 20.1], [1.541, 6.224, 21.918], [3.983, 6.227, 21.854], [7.737, 9.746, 17.829], [6.788, 9.728, 21.906], [4.737, 8.005, 16.128], [2.59, 6.217, 18.426], [9.185, 4.483, 19.895], [3.937, 4.481, 19.898], [9.229, 6.226, 21.859], [7.751, 2.722, 17.991], [1.216, 7.971, 20.099], [6.316, 9.728, 16.278], [5.349, 9.728, 20.382], [6.302, 6.204, 16.654], [7.404, 1.061, 16.188], [6.466, 7.978, 20.089], [4.401, 6.224, 13.816], [3.177, 7.853, 14.822], [8.056, 1.264, 13.194], [3.116, 0.825, 14.556], [8.111, 3.02, 14.087], [4.807, 0.888, 16.134], [6.779, 9.679, 14.298], [6.787, 1.949, 11.716]]}, "structure_after_r2SCAN": {"cell_angstrom": [10.5, 10.5, 27.0], "elements": "O O O O O Si Si O O O O O O O Si O O Si O O O Si Si Si Si O O Si O O O Si O Si O O O O O O O Si O O O Si O Si O O Si Si O O Si O Si O O Si Si O O O Si O Si O O Si O Si O O O O Hf Hf O Hf Hf O O O O O O O O Hf O O Hf Hf O Hf O Hf Hf O O O Hf O Hf Hf O Hf O Hf O O O O Hf O Hf Hf O Hf O Hf O Hf O O O O O O O O O O O O O O O Hf Hf Hf O O O Mg O Mg Mg O O Mg", "tags": "00010000110000011110000101110100111110010010011010111110110100111001111021121221221111122221212221111121122211212212122211121112221211222121211211111111", "positions_angstrom": [[8.595, 2.858, 5.082], [7.49, 2.323, 7.392], [4.572, 2.184, 7.676], [5.661, 8.098, 12.01], [8.938, 7.068, 8.333], [7.246, 3.088, 5.983], [4.482, 1.883, 6.087], [7.182, 4.684, 6.265], [7.887, 3.614, 12.061], [3.366, 0.905, 9.483], [0.291, 10.341, 7.746], [3.583, 8.041, 5.63], [9.866, 8.601, 6.04], [5.073, 6.066, 6.194], [10.054, 2.414, 5.684], [10.144, 4.662, 11.347], [2.062, 5.353, 11.826], [4.563, 1.924, 9.237], [4.103, 3.663, 12.019], [5.875, 2.416, 5.403], [7.478, 7.368, 6.232], [3.532, 6.531, 6.234], [8.811, 2.454, 8.314], [6.181, 9.073, 10.823], [6.568, 6.095, 6.768], [8.689, 3.652, 9.384], [2.628, 9.063, 10.422], [3.469, 4.822, 11.162], [2.935, 6.519, 7.754], [3.277, 4.369, 9.623], [10.207, 0.818, 5.346], [3.209, 9.513, 6.217], [4.421, 6.123, 10.976], [10.233, 8.866, 11.582], [0.998, 9.587, 12.267], [2.291, 0.756, 16.088], [8.985, 1.135, 9.222], [2.65, 5.409, 5.42], [6.499, 6.269, 8.389], [5.682, 2.274, 10.219], [4.184, 0.282, 5.842], [2.167, 3.931, 5.961], [1.103, 5.9, 9.497], [8.343, 9.506, 7.859], [10.048, 2.59, 7.294], [7.679, 6.828, 9.362], [3.536, 0.107, 12.471], [9.527, 10.202, 8.756], [7.954, 5.809, 10.555], [0.786, 3.398, 5.258], [4.511, 7.029, 12.298], [2.6, 9.404, 12.065], [9.979, 9.378, 10.059], [5.103, 9.5, 9.682], [0.694, 5.851, 11.081], [2.064, 4.099, 7.596], [3.533, 9.77, 9.33], [3.152, 7.899, 12.59], [1.741, 9.798, 5.622], [8.619, 4.361, 10.855], [8.673, 8.107, 7.064], [3.147, 9.31, 7.82], [10.571, 7.261, 11.532], [6.801, 10.377, 11.575], [7.773, 10.229, 12.973], [3.262, 2.797, 5.556], [2.335, 5.307, 8.666], [7.303, 8.236, 10.034], [2.742, 2.671, 14.522], [1.585, 5.937, 16.998], [8.96, 9.207, 12.507], [0.245, 10.005, 6.156], [4.172, 2.465, 21.526], [2.677, 2.487, 17.699], [2.644, 9.361, 17.611], [1.731, 2.464, 21.586], [9.057, 0.678, 17.426], [2.88, 4.214, 21.161], [9.38, 7.713, 19.572], [4.208, 3.832, 14.007], [0.292, 5.963, 20.062], [9.421, 9.469, 21.522], [5.308, 5.998, 17.907], [1.941, 4.517, 16.311], [10.442, 9.482, 17.96], [5.75, 2.622, 14.028], [5.201, 2.488, 17.824], [9.42, 2.468, 21.524], [6.979, 2.466, 21.579], [2.879, 0.713, 21.16], [6.66, 0.716, 19.761], [7.449, 7.603, 15.948], [8.126, 4.215, 21.153], [3.848, 7.767, 17.557], [1.73, 9.462, 21.585], [0.293, 2.465, 20.056], [9.383, 0.722, 19.568], [1.205, 2.451, 16.112], [3.735, 0.646, 17.496], [5.199, 9.445, 17.886], [2.413, 9.305, 14.602], [10.509, 2.54, 17.865], [2.879, 7.712, 21.162], [7.453, 4.124, 15.634], [3.736, 4.145, 17.583], [5.541, 5.966, 20.052], [6.656, 4.216, 19.762], [8.127, 7.715, 21.154], [10.154, 8.101, 15.786], [6.342, 2.34, 16.119], [4.132, 0.716, 19.574], [2.154, 7.194, 16.148], [6.98, 5.966, 21.578], [4.173, 9.468, 21.532], [9.063, 7.762, 17.332], [4.131, 7.72, 19.575], [1.118, 9.457, 16.1], [8.129, 0.716, 21.152], [1.408, 0.715, 19.77], [0.295, 9.463, 20.055], [10.63, 5.976, 17.706], [9.075, 4.027, 17.236], [10.371, 0.685, 15.91], [5.542, 2.465, 20.053], [4.849, 4.402, 15.895], [9.969, 3.446, 15.439], [8.069, 5.805, 17.533], [1.406, 4.216, 19.775], [1.732, 5.963, 21.592], [4.175, 5.966, 21.528], [7.922, 9.45, 17.553], [6.98, 9.466, 21.58], [4.901, 7.752, 15.837], [2.759, 5.957, 18.144], [9.377, 4.221, 19.569], [4.128, 4.22, 19.572], [9.421, 5.965, 21.533], [7.902, 2.507, 17.626], [1.408, 7.71, 19.773], [6.466, 9.436, 16.047], [5.541, 9.466, 20.056], [6.481, 5.911, 16.286], [7.52, 0.771, 15.98], [6.657, 7.717, 19.763], [4.494, 6.054, 13.615], [3.303, 7.611, 14.587], [8.133, 1.274, 13.197], [3.356, 0.587, 14.356], [8.606, 3.08, 13.949], [4.928, 0.633, 15.836], [6.858, 9.554, 14.094], [6.532, 2.109, 12.054]]}, "run_times": ["melt and quench of 2 cells with the learned potential PET-MAD, 64 runs (152 atoms): 2,771 to 5,399 s each on 4 vCPUs (AMD EPYC, Intel Xeon).", "r²SCAN relaxation, 128 runs (152 atoms): 72 to 537 s each on 16 vCPUs (AMD EPYC, Intel Xeon).", "HSE06 single point, 4 runs (152 atoms): 340 to 747 s each on 16 vCPUs (AMD EPYC, Intel Xeon)."]}